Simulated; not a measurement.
{"formula": "Ba3Ti2S7", "space_group": "I4/mmm", "property": "infrared spectrum", "method": {"name": "r²SCAN, from the harmonic vibrations at Γ and the Born charges", "program": "dft", "known_error": "In our tests of r²SCAN on 200 measured infrared and Raman lines of 41 crystals, half of the frequencies were within 1.6% and nine in ten within 7%, soft ones worst, but no intensity was compared with a measurement."}, "notes": ["By symmetry, the optical modes are 4A1g + B1g + 5Eg, seen in Raman spectra alone; 5A2u + 6Eu, seen in infrared spectra alone; and B2u, seen in neither.", "Only a few kinds of bond are examined in naming a mode's motion, so it may also stretch others.", "The lines are at their harmonic, transverse frequencies, and a negative one is imaginary. Stability away from Γ wasn't calculated. Intensities are areas, averaged over directions and for a mole of the formula as it's written. A relative one has the largest as 100, and is null where symmetry forbids the line. Brackets give the direction of the field that is absorbed. Only the main shares of the kinetic energy are given."], "caution": "Some of these results are doubtful; see the notes after them.", "values": {"infrared_active_lines": 11, "strongest_line_cm-1": null}, "structure": {"cell": {"a": 4.796, "c": 25.34}, "sites": [["Ba", "2a", 0, 0, 0], ["Ba", "4e", 0, 0, 0.1812], ["Ti", "4e", 0, 0, 0.4015], ["S", "2b", 0, 0, 0.5], ["S", "4e", 0, 0, 0.3058], ["S", "8g", 0, 0.5, 0.0951]], "relaxed_in": "r²SCAN", "starting_structure": "a calculated one from the Alexandria database"}, "ground_state": {"method": "r²SCAN", "program": "dft", "energy_above_hull_meV_per_atom": 38, "magnetic_order": "none"}, "notes_on_the_results": {"notes": ["In r²SCAN the gap is only 0.11 eV, under the 0.3 eV that we ask of an infrared spectrum. So the spectrum's numbers are only as calculated, and the instability is unsure too. None but the number of lines counts as a value.", "The mode at 124i cm⁻¹ would give the strongest line if its frequency were real.", "The Born charges, as means over directions and each element's atoms, are 2.77 for Ba, 8.92 for Ti and −3.73 for S. A line's dipole needn't follow from the mean Born charges, since their principal values run from 1.92 to 3.46 for Ba, from 5.97 to 10.40 for Ti and from −7.94 to −1.51 for S.", "An imaginary frequency means that in r²SCAN the crystal would distort along that vibration. Moving the atoms along the vibration at 124i cm⁻¹ would lower the space group to Imm2 or Fmm2, or further, depending on how its components are combined.", "The remaining notes are on the crystal's structure and ground state.", "In r²SCAN, a gap as narrow as this crystal's is often half the real one, or less."]}, "run_times": {"this_property": ["r²SCAN DFPT Γ-point phonons, permittivity and Born charges with their ground state (12 atoms, 128 k-points, 392-point k-mesh for the density and further k-points of its own for the field's response): 41 s on 16 vCPUs (AMD EPYC)."]}}